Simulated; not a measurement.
{"formula": "SrRh6Ga12", "space_group": "R-3m", "property": "orbital make-up of the electronic states", "method": {"name": "r²SCAN, with Löwdin's projections of the states", "program": "our DFT code", "known_error": "In our tests on 61 crystals, our DFT code and VASP agreed within 0.05 eV on a centre and 1 point on a share nine times in ten, but another choice of orbitals often changes a share by 10 to 60% of itself, and typically moves a centre by 0.1 eV, or by 0.3 for an early metal's d and 0.7 for a metal's p."}, "notes": ["Our DFT code projects the states on free atoms' orbitals, made orthogonal by Löwdin's method, and our own script averages over energy, so counts and shares are approximate.", "A shell's centre is the mean energy of the middle 80% of its filled states, over all its element's atoms, and its marks are the means around their 10% and 90% points. Its count includes its share of the bonds, so a formally empty shell has one too.", "Energies are from the Fermi level, and states are counted down to −12 eV, or −17 for Ga 4s and Ga 4p. A shell may have gaps between its marks, so its centre is a mean and needn't be a level. Weight in a distant band can pull a mark far out, and the centre too.", "Densities of states are of both spins, and are converged to about 5%, except beside narrow peaks and in dips. Those at the Fermi level are averaged over about 0.1 eV, so beside a steep edge they take in its tail.", "The rest of the states lies in shells that aren't named, such as most elements' outer s, or in no orbital, as between the atoms. Most metals' empty p shells aren't projected on, so their neighbours' counts and shares take in part of that weight.", "The empty d shell of Sr is projected on for the shares, and not for the counts.", "The d shell of Sr is wide enough to take in part of the neighbours' states, so its weight at the Fermi level can be too high."], "structure": {"cell": {"a": 11.336, "c": 8.614}, "sites": [["Sr", "3a", 0, 0, 0], ["Rh", "18h", 0.1382, 0.8618, 0.5884], ["Ga", "18g", 0.3838, 0, 0.5], ["Ga", "18h", 0.0936, 0.9064, 0.3185]], "relaxed_in": "r²SCAN", "starting_structure": "a calculated one from the Alexandria database"}, "values": {"filled_shells": {"Rh 4d": {"electrons_per_atom": 8.4, "centre_eV": -2.61, "lower_mark_eV": -4.8, "upper_mark_eV": -1.1}, "Ga 4s": {"electrons_per_atom": 1.1, "centre_eV": -6.61, "lower_mark_eV": -9.5, "upper_mark_eV": -2.3}, "Ga 4p": {"electrons_per_atom": 2.0, "centre_eV": -3.61, "lower_mark_eV": -8.1, "upper_mark_eV": -0.6}}, "states_at_the_fermi_level_per_eV_per_atom": 0.26, "mean_states_per_eV_per_atom_in_ranges_from_the_fermi_level": {"−1.5 to 0 eV": 0.56, "−0.3 to 0 eV": 0.37, "0 to 0.3 eV": 0.23, "0 to 1.5 eV": 0.26}, "shares_at_the_fermi_level_percent": {"Ga 4p": 53, "Rh 4d": 29, "Ga 4s": 9, "Sr 4d": 4, "the rest": 5}, "states_at_the_fermi_level_per_eV_per_atom_of_its_element": {"Sr 4d": 0.2, "Rh 4d": 0.24, "Ga 4s": 0.036, "Ga 4p": 0.22}}, "ground_state": {"method": "r²SCAN", "program": "our DFT code", "energy_above_hull_meV_per_atom": 45, "magnetic_order": "none"}, "notes_on_the_results": {"notes": ["Within 1.5 eV of the Fermi level the density of states, per eV and atom and averaged over about 0.1 eV, is highest (0.85) at −1.00 eV. Within 1.5 eV of the Fermi level it is lowest (0.22) at +0.70 eV."]}, "run_times": {"this_property": ["Our DFT code, r²SCAN single point with density of states, 2 runs (19 atoms, 6×6×6 k-mesh, 10×10×10 k-mesh for the density of states): 78 s to 2.1 min each on 16 vCPUs (Intel Xeon).", "Of these, the runs added for the analysis of the shells (methods run: r²SCAN) used 34 vCPU-minutes.", "Of these, the runs added for the analysis of the Fermi level (methods run: r²SCAN) used 21 vCPU-minutes.", "A calculation may also rest on runs that weren't added for it."]}}